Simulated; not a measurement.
{"film": "amorphous InGaZnO₄ of low density (4.75 g/cm³)", "defect": "an oxygen vacancy", "method": "Plane-wave PAW DFT in VASP 6.6.1, with the potentials In_d, Ga_d_GW, Zn, O and H, at 450 eV, in a periodic amorphous cell of about 72 metal atoms, made self-consistent at the one k-point (¼, ¼, ¼). Each run begins with a rough one in PBEsol, which in a charged cell gives a BRMIX warning, as it starts from neutral atoms. Every run is a single point at a structure that r²SCAN relaxed in our DFT code, in a cell that a learned potential had quenched. A defect's structure is a minimum from a search about one site. It needn't be the lowest there, nor its charge the stable one. The cell has one defect for about 100 O, and a uniform background cancels any charge. Its O are matched to the perfect film's by the least movement, which also names any vacant site, and a distance from the defect is from the nearest of that site and its H. The O K edge is the absorption of X-rays by one O's 1s electron, in the dipole approximation, as the mean of three polarisations. The cell is made self-consistent, without spin, with a whole 1s electron or half of one taken from that O and from the cell, in the meta-GGA r²SCAN or LAK. With that density held, the empty levels are found at four special k-points. A line's energy is its level, plus the cost in total energy of the whole hole in the same functional, plus one constant for each method, which puts crystalline ZnO's highest peak at 537.6 eV, the median of seven published spectra, which span 1.1 eV. Lines are Gaussians, 1 eV wide at half height, and there are no vibrations or excitations of a second electron. Everything is for 528 to 548 eV. The edge is where the cross-section first reaches 0.25 Mb, the mean energy is weighted by it, and a peak is a maximum that stands out by 3% of the highest. An initial-state shift is the depth of r²SCAN's 1s level with no hole, less the mean in the perfect cell. For that, the levels of the half of the atoms that lie furthest from the defect are aligned with the perfect cell's. The O is the hydroxyl's, or at a vacancy the one within 4 Å whose level the vacancy changes most, up or down. It's compared with the O at the same site of the perfect film. A film's spectrum would be the mean over all its O. The initial-state shifts aren't corrected for the charged defect's periodic images or background. In, Ga and Zn count as bonded to O within 2.65, 2.35 and 2.5 Å, and to H within 2.45, 2.2 and 2.25, and H to O within 1.3.", "film's_making": "The film is modelled by 8 cubic, periodic and stoichiometric cells of 168 atoms, with no surface and no hydrogen of their own. A learned potential cooled each from a melt, at 10 K/ps from 1,900 to 700 K, in a swollen box that it then released, which left it less dense, with wider voids. r²SCAN relaxed the cells to zero pressure, though a cube keeps a shear stress of about 1 GPa, and aged them: it put a vacancy (neutral, and +2) or a proton at each O, or a hydride beside each metal atom, relaxed, undid that and relaxed again, and kept any form that was over 0.04 eV lower with no O–O or metal–metal bond. A wider search can still find lower ones. A sputtered or ALD film isn't made so, and its structure may differ.", "known_errors": "At three sites in r²SCAN with a whole hole, a 3×3×3 mesh in place of the four k-points changed the cross-section by 1% on average, and moved the edge and peaks by at most 0.1 eV, though a faint peak can come or go. No larger cell was tried, and no second code has repeated a spectrum.", "lab_check": "Six measured peaks of crystalline β-Ga₂O₃, In₂O₃ and Mg(OH)₂ were compared with our nearest ones. On the scale that we had fixed beforehand, from the highest peaks of ZnO and MgO, r²SCAN's with a whole hole were 1.0 eV off on average, or 30% of the peaks' spacing, which misses our bar of 15%. That matched different peaks of MgO, so after seeing the spectra we set the scale here on ZnO alone. On it the miss is 0.5 eV (15%) with a whole hole in either functional, which is no fresh test. Half a hole does as well on the oxides, but gives no separate first peak in the hydroxide. The heights weren't checked, and we found no measured spectrum of a film like these or of a defect.", "series": "O K edges: oxygen vacancies in amorphous InGaZnO₄ of low density (4.75 g/cm³)", "cell": {"name": "cell 2, site 110", "atoms_with_no_defect": "In24 Ga24 Zn24 O96", "side_Å": 13.91, "film's_density_g/cm³": 4.75}, "charge": "+2", "metals_about_the_vacant_site_in_the_perfect_film": "InGaZn", "atoms_within_4_Å_of_the_defect_or_described_below,_by_their_numbers_in_this_cell,_xyz_in_Å": "the vacant site: 0.00 0.00 0.00; O 86: 1.55 -0.52 0.47; Zn 53: 1.45 1.27 -0.39; In 14: 0.93 -1.64 -1.24; O 89: 1.24 0.27 -2.21; O 143: -1.32 -1.28 1.99; O 144: -2.48 1.17 0.01; Ga 42: -2.40 0.26 1.58; O 133: 0.41 2.91 0.01; Zn 65: -2.85 0.12 -1.51; O 104: -2.58 -1.72 -0.93; O 124: -1.26 1.21 2.75; O 123: -0.27 -3.23 -0.41; Ga 39: -0.34 -0.32 3.28; Ga 40: 2.40 -1.14 2.00; Zn 69: -1.63 2.91 -0.17; Zn 48: -1.18 -3.20 1.28; O 155: -0.14 -2.43 -2.86; O 102: 1.44 -0.49 3.44; Ga 36: 0.40 1.09 -3.62; O 156: 2.75 2.37 -1.39; Ga 30: -1.68 -2.98 -1.99; O 126: -1.24 1.95 -3.22; O 161: 2.83 -2.05 -1.92", "O": "atom 86", "is": "the most changed O within 4 Å", "neighbours_(and_how_many_O_each_metal_has)": "Ga at 1.86 Å (4 O), Zn at 1.99 Å (4 O), In at 2.13 Å (5 O)", "from_the_defect_Å": 1.7, "in_the_perfect_film": "Ga at 1.83 Å (4 O), In at 2.14 Å (6 O), In at 2.14 Å (5 O)", "moved_from_there_Å": 1.26, "initial-state_shift_in_r²SCAN_eV": 0.58, "of_which_the_change_from_the_perfect_film_eV": 0.77, "absorption_in_the_perfect_film": {"cross-section_in_Mb_at_every_0.5_eV_from_528_eV": {"r²SCAN, whole hole": "0.00 0.00 0.00 0.00 0.00 0.02 0.09 0.24 0.44 0.68 0.96 1.05 0.91 0.71 0.62 0.63 0.57 0.50 0.50 0.53 0.57 0.67 0.77 0.75 0.64 0.54 0.50 0.49 0.51 0.54 0.55 0.55 0.50 0.43 0.37 0.35 0.32 0.29 0.29 0.29 0.32", "r²SCAN, half a hole": "0.00 0.00 0.00 0.00 0.01 0.06 0.15 0.25 0.37 0.58 0.86 1.03 0.99 0.82 0.77 0.75 0.69 0.64 0.60 0.60 0.65 0.76 0.87 0.89 0.80 0.69 0.60 0.58 0.62 0.68 0.71 0.68 0.59 0.50 0.46 0.42 0.37 0.35 0.34 0.35 0.39", "LAK, whole hole": "0.00 0.00 0.00 0.00 0.00 0.03 0.11 0.27 0.46 0.70 0.95 1.01 0.86 0.70 0.64 0.60 0.53 0.47 0.48 0.52 0.55 0.63 0.72 0.71 0.62 0.54 0.50 0.49 0.52 0.55 0.56 0.53 0.47 0.40 0.36 0.34 0.30 0.28 0.28 0.29 0.33"}, "peaks_in_eV_(and_Mb)": {"r²SCAN, whole hole": "533.4 (1.06), 539.2 (0.78), 543.3 (0.55)", "r²SCAN, half a hole": "533.6 (1.05), 539.3 (0.90), 543.0 (0.71)", "LAK, whole hole": "533.3 (1.02), 539.2 (0.73), 542.8 (0.56)"}, "edge_eV": {"r²SCAN, whole hole": 531.52, "r²SCAN, half a hole": 531.5, "LAK, whole hole": 531.43}, "mean_energy_eV": {"r²SCAN, whole hole": 538.59, "r²SCAN, half a hole": 538.87, "LAK, whole hole": 538.55}}, "absorption_with_the_defect": {"cross-section_in_Mb_at_every_0.5_eV_from_528_eV": {"r²SCAN, whole hole": "0.00 0.00 0.00 0.00 0.00 0.01 0.03 0.13 0.39 0.65 0.87 1.00 0.99 1.02 1.02 0.88 0.80 0.69 0.61 0.59 0.55 0.50 0.48 0.49 0.50 0.47 0.43 0.41 0.45 0.46 0.42 0.39 0.38 0.39 0.41 0.42 0.44 0.45 0.42 0.38 0.36", "r²SCAN, half a hole": "0.00 0.00 0.00 0.00 0.00 0.02 0.08 0.22 0.37 0.50 0.66 0.80 0.95 1.14 1.17 1.08 1.01 0.92 0.83 0.79 0.71 0.62 0.59 0.62 0.65 0.63 0.57 0.55 0.55 0.52 0.48 0.45 0.46 0.47 0.48 0.50 0.53 0.50 0.45 0.42 0.43", "LAK, whole hole": "0.00 0.00 0.00 0.00 0.00 0.01 0.04 0.18 0.46 0.72 0.93 1.00 0.96 0.98 0.94 0.85 0.76 0.64 0.59 0.57 0.52 0.48 0.45 0.46 0.47 0.45 0.42 0.41 0.44 0.45 0.41 0.38 0.39 0.41 0.42 0.42 0.44 0.43 0.39 0.36 0.36"}, "peaks_in_eV_(and_Mb)": {"r²SCAN, whole hole": "534.7 (1.04), 542.3 (0.47), 546.4 (0.45)", "r²SCAN, half a hole": "534.8 (1.19), 540.1 (0.65), 546.0 (0.53)", "LAK, whole hole": "533.4 (1.00), 542.3 (0.45), 546.2 (0.44)"}, "edge_eV": {"r²SCAN, whole hole": 531.76, "r²SCAN, half a hole": 531.59, "LAK, whole hole": 531.64}, "mean_energy_eV": {"r²SCAN, whole hole": 538.52, "r²SCAN, half a hole": 538.78, "LAK, whole hole": 538.44}}, "change_from_the_perfect_film_eV": {"edge": {"r²SCAN, whole hole": 0.24, "r²SCAN, half a hole": 0.08, "LAK, whole hole": 0.21}, "mean energy": {"r²SCAN, whole hole": -0.06, "r²SCAN, half a hole": -0.08, "LAK, whole hole": -0.11}}, "run_times": ["r²SCAN ground state, with core levels and field gradients, in VASP, 2 runs (167 to 168 atoms): 542 to 849 s each on 16 vCPUs (AMD EPYC, Intel Xeon).", "r²SCAN single point with a core hole, and its absorption at that density, in VASP, 2 runs (167 to 168 atoms): 1,927 to 3,125 s each on 16 vCPUs (AMD EPYC, Intel Xeon).", "r²SCAN single point with half a core hole, and its absorption at that density, in VASP, 2 runs (167 to 168 atoms): 2,886 to 3,105 s each on 16 vCPUs (AMD EPYC).", "LAK single point with a core hole, and its absorption at that density, in VASP, 2 runs (167 to 168 atoms): 3,195 to 3,951 s each on 16 vCPUs (AMD EPYC).", "LAK ground state, with core levels and field gradients, in VASP, 2 runs (167 to 168 atoms): 690 to 1,008 s each on 16 vCPUs (AMD EPYC, Intel Xeon)."]}